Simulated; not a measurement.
{"what": "Modifying a surface, as before an etch: NH₂ replaced by Cl, on β-Si₃N₄(0001) with 6.0 NH₂ and 6.0 NH per nm²", "coverage": "9 exchanges in the cell, which is 6.0 per nm², or 3 for each (1×1) cell of the unreconstructed face", "series": "The coverage changes, through 1, 3, 6 and 9 in the cell.", "method": "Plane-wave PAW DFT in our DFT code, with a smooth cutoff centred on 570 eV, a Γ-centred 2×2 mesh, a dipole correction, and Gaussian smearing of 0.02 eV, extrapolated to zero. Slabs and gases were relaxed in r²SCAN+rVV10. RPBE, rev-vdW-DF2 and HSE06 are single points on the r²SCAN+rVV10 structures and lattice, and of those only rev-vdW-DF2 has dispersion. The cell keeps the untreated lattice, so a modified layer can be strained. Energies have no zero-point, thermal or spin–orbit terms, and none is a barrier. Each slab's energy had a search for lower electronic states, spin-polarised ones included (a lighter one in HSE06). Each gas is the lowest of a few shapes, in each functional's own lowest spin, which needn't be the measured ground state.", "starting_surface": "H₄₅N₆₉Si₄₅, over 149.9 Å². The slab was cut from the bulk crystal, with five atomic planes. Its lowest layers are held at the bulk's places, and their cut bonds are capped with H. Its top was annealed with the learned potential PET-MAD-S 1.6, and r²SCAN+rVV10 then chose among several forms. The crystal's own narrow channels run straight through the slab, to its held back.", "search": "Basin hopping with short anneals, on the learned potentials PET-MAD-XS and PET-MAD-S (1.6), which have no spin, tried 15,100 structures, with the added atoms on the surface, in its bonds and beneath it. The lowest structures from other starting surfaces, at a lower coverage (repeated at other sites) and with other added elements were also tried here, first on a learned potential. The surface's own atoms could move, but none was added or lost beyond the exchange, which fixes only the net composition. A structure didn't count if a molecule had come off (but for a hydride that hydrogen bonds hold), if two like added atoms had bonded, if one lay among the held atoms, or if it stood over 6 Å above the starting top. DFT calculated 15 of them and relaxed 2, with PET-MAD-S choosing the optimiser's steps. The lowest in this cell needn't be the real surface's form, nor one that it can reach.", "known_errors": "This surface's values haven't been checked against measurements. On elemental metals, r²SCAN+rVV10 overbound 14 measured adatoms by a mean 12% of their bonds (0.41 eV), and RPBE erred by 5%. Against nine measured enthalpies of reactions among main-group gases, the bare electronic energies were off by a mean 2% (0.16 eV) in r²SCAN+rVV10, 8% in RPBE, 5% in rev-vdW-DF2 and 2% in HSE06. Against four of tungsten's fluorides, which also lack spin–orbit coupling, r²SCAN+rVV10 overbound by a mean 7% (0.9 eV). Removal energies haven't been checked against measurements, and aren't etch rates. They can jump by several eV between coverages, with how well the hole heals. Of about 1,600 whose remaining atoms another calculation also reached, a fifth were over 10% lower with the rest in its lowest known form. RPBE's removal energies can be far below the others'. In one test each on Si, TiN and HfO₂, relaxing the slabs in RPBE at its own volume raised them by 1, 5 and 19% (up to 0.65 eV), which closed under a fifth of that difference. A second search, twice as hard and from another seed, ended over 0.05 eV a cell above or below the first in 3 of 78 plain overlayers, and in 33 of 76 rebuilt layers. Those 33 differed by a median 3% of the mean reaction energy (0.04 eV), and four by over 10%. On the same structures and one k-point, VASP differed from our DFT code by a mean 0.7% in both 173 reaction energies (0.01 eV) and 100 removal energies (0.03 eV).", "lowest_structure_in_r²SCAN+rVV10": "The added atoms lie on the surface, and break none of its back bonds.", "reaction_energies_eV (negative is downhill)": [{"reaction": "NH₂(surface) + HCl(g) → Cl(surface) + NH₃(g)", "mean_from_the_starting_surface": {"r²SCAN+rVV10": -0.36, "RPBE": -0.38, "rev-vdW-DF2": -0.34, "HSE06": -0.34}, "methods_on_its_sign": "they agree", "mean_from_6_to_9_in_the_cell": {"r²SCAN+rVV10": -0.24, "RPBE": -0.25, "rev-vdW-DF2": -0.23, "HSE06": -0.22}}, {"reaction": "NH₂(surface) + 1/2 Cl₂(g) → Cl(surface) + 1/2 N₂(g) + H₂(g)", "mean_from_the_starting_surface": {"r²SCAN+rVV10": -0.33, "RPBE": -0.48, "rev-vdW-DF2": -0.36, "HSE06": -0.21}, "methods_on_its_sign": "they agree"}], "taking_off_an_atom": {"about": "The energy to take one atom of the surface into the gas, alone or with ligands from within 5 Å. PET-MAD-S ranked up to 12 unlike atoms that have enough within that reach, mostly with only their own and the nearest others, and DFT relaxed what the easiest of those left behind. That had no further search, so each value is an upper bound on its reaction's energy in this cell. A lone atom was taken from a modified site. Bonds and moves are net changes, since a like atom can drop into the hole. Only these products were tried.", "from_this_surface": [{"leaves_as": "SiCl₄(g)", "its_unpaired_electrons_in_r²SCAN+rVV10": 0, "energy_eV": {"r²SCAN+rVV10": 8.41, "RPBE": 5.52, "rev-vdW-DF2": 7.71, "HSE06": 7.38}, "methods_on_the_sign": "they agree", "bonds_cut": {"Si–Cl": 3, "Si–N": 3}, "net_bonds_gained_by_the_rest": {"Si–N": 1}, "its_ligands": "It had 1 of its 4 ligands, and took 3 from other atoms.", "atoms_tried": 1, "largest_move_of_the_rest_Å": 1.41}]}, "the_modified_layer": {"about": "All in r²SCAN+rVV10, as means over each group. For the surface's own atoms, two numbers are the values before and after the modification. Bonds are judged by distance. A back bond joins two of the starting surface's atoms, other than H and terminal groups, and counts as broken once it's 25% longer or another atom has gone into it. ICOHP (more negative for a stronger covalent bond, and not a bond energy) and the bond order ICOBI come from our DFT code's own, still provisional projection, and compare only between bonds of the same elements. Bader's charges are left out where their basins are in doubt. Löwdin's depend on the projection, and show only trends.", "added_atoms": [{"atoms": "9 Cl, bonded to 1 Si", "height_over_those_Å": 1.8, "Bader_charge_e": -0.79, "Löwdin_charge_e": -0.25, "Cl–Si": {"length_Å": 2.068, "ICOHP_eV": -7.52, "ICOBI": 0.85}}], "lowest_and_highest_added_atom_over_the_starting_top_Å": [-0.49, -0.49], "mean_distance_to_the_nearest_like_added_atom_Å": {"Cl": 4.25}, "the_surface's_atoms": [{"atoms": "9 Si, bonded to 1 Cl of the added atoms", "rise_Å": -0.03, "Bader_charge_e": [3.22, 3.18], "change_of_Löwdin_charge_e": -0.07, "back_bonds_an_atom": {"before": 3.0, "kept": 3.0}, "kept_back_bonds": {"to": "N", "length_Å": [1.723, 1.708], "ICOHP_eV": [-8.21, -8.18], "ICOBI": [0.793, 0.8]}}], "broken_back_bonds_in_the_cell": 0}, "levels_eV": {"about": "The edges are the highest filled and lowest empty levels on the mesh, from the vacuum over the top face. The whole slab's are often states of its untreated back. They are a thin slab's, which may be surface states, and aren't the bulk's ionisation energy or electron affinity.", "edges": {"r²SCAN+rVV10": {"before": {"whole_slab": [-4.25, -0.52]}, "after": {"whole_slab": [-6.45, -1.81]}}, "HSE06": {"before": {"whole_slab": [-4.84, -0.63]}, "after": {"whole_slab": [-7.08, -2.04]}}}, "rise_of_the_vacuum_level_over_the_held_atoms'_potential": {"r²SCAN+rVV10": 2.25, "RPBE": 2.2, "rev-vdW-DF2": 2.17, "HSE06": 2.28}}, "other_structures": {"others_that_r²SCAN+rVV10_relaxed_to_within_0.01_to_0.2_eV_a_cell": 0, "some_with_other_sites_or_bonds (which needn't be the next lowest)": [{"r²SCAN+rVV10_energy_above_this_one_eV_a_cell": 1.25, "added_atoms": "9 Cl bonded to 1 Si. Broken bonds of the surface's own: 3. New ones: 3."}]}, "structure": {"about": "Relaxed in r²SCAN+rVV10, in Cartesian Å, and without its 81 deepest atoms.", "cell": [[13.158, 0.0, 0.0], [-6.579, 11.395, 0.0], [0.0, 0.0, 29.0]], "added": ["Cl 2.05 1.35 10.80", "Cl 2.05 8.95 10.80", "Cl 8.63 5.15 10.80", "Cl 0.14 5.15 10.80", "Cl 6.72 1.35 10.80", "Cl 6.72 8.94 10.80", "Cl -2.19 8.70 10.80", "Cl 4.39 4.90 10.80", "Cl 10.96 1.10 10.80"], "others": ["H 4.59 1.96 9.79", "H -1.99 5.75 9.79", "H 4.59 9.55 9.79", "H 2.59 6.79 9.79", "H 9.17 2.99 9.79", "H -3.98 10.59 9.79", "H -0.60 10.25 9.79", "H -0.60 2.65 9.79", "H 5.98 6.45 9.79", "N -4.39 7.60 9.06", "N 2.19 3.80 9.06", "N 8.77 0.00 9.06", "Si 1.54 2.22 8.99", "Si 3.89 4.02 8.99", "Si 8.12 6.02 8.99", "Si 1.54 9.82 8.99", "Si 10.46 0.22 8.99", "Si -2.69 7.82 8.99", "Si 7.73 1.36 8.99", "Si 7.73 8.95 8.99", "Si 1.16 5.15 8.99", "N 4.58 2.48 8.92", "N 4.58 10.08 8.92", "N -2.00 6.28 8.92", "N -0.14 9.99 8.92", "N -4.44 10.32 8.92", "N 6.44 6.19 8.92", "N 2.14 6.52 8.92", "N 8.72 2.73 8.92", "N -0.14 2.39 8.92", "N 4.39 7.60 7.65", "N 4.39 0.00 7.65", "N -2.19 3.80 7.65", "Si 5.07 1.59 7.56", "Si 5.07 9.18 7.56", "Si -3.91 11.19 7.56", "Si 2.67 7.39 7.56", "Si -1.51 5.39 7.56", "Si 9.25 3.60 7.56", "Si -1.16 10.01 7.56", "Si 5.42 6.21 7.56", "Si -1.16 2.41 7.56", "N 1.98 1.38 7.55", "N 6.79 1.39 7.55", "N 1.98 8.98 7.55", "N 6.79 8.98 7.55", "N 8.56 5.18 7.55", "N 0.21 5.19 7.55", "N 4.39 4.83 7.55", "N 10.97 1.03 7.55", "N -2.19 8.62 7.55"]}, "run_times": ["r²SCAN+rVV10 relaxation of the starting surface in our DFT code, with other functionals' single points (159 atoms): 418 s on 16 vCPUs (AMD EPYC).", "r²SCAN+rVV10 relaxations of a gas in our DFT code, with other functionals' single points, 6 runs (2 to 5 atoms): 29 to 291 s each on 8 vCPUs (AMD EPYC).", "relaxations with the treatment undone, on the learned potential PET-MAD-S (1.6): 372 s on 16 vCPUs (AMD EPYC).", "HSE06 single points in our DFT code, from r²SCAN+rVV10's states (159 atoms): 39 s on one H100.", "basin hopping on the learned potentials PET-MAD-XS and PET-MAD-S (1.6), 2 runs (141 atoms): 2,401 to 2,509 s each on 16 vCPUs (AMD EPYC, Intel Xeon).", "r²SCAN+rVV10 relaxations of a coverage's candidates in our DFT code, with other functionals' single points (141 atoms): 916 s on 16 vCPUs (AMD EPYC).", "relaxations with a learned potential, and not DFT, 2 runs (141 atoms): 1 s each on one shared H100.", "r²SCAN+rVV10 relaxations of the surfaces that products leave behind, in our DFT code, with other functionals' single points (136 atoms): 447 s on 16 vCPUs (AMD EPYC).", "HSE06 single points in our DFT code, from r²SCAN+rVV10's states (141 atoms): 56 s on one H200."]}